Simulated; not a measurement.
{"formula": "C18H8Cl2F3N5O2", "space_group": "P-1", "property": "electric field gradients and quadrupole couplings", "method": {"name": "r²SCAN+rVV10", "program": "dft", "known_error": "In our tests on 74 crystals, 83 quadrupole couplings of various elements lay typically 10% from the measured ones, and within 25% four times in five, though small ones can be far off."}, "notes": ["The gradients are for atoms at rest. Vzz is the tensor's principal value of largest size. A coupling is the size of eQVzz/h, for the isotope's tabulated quadrupole moment Q (Stone, IAEA, INDC(NDS)-0833, 2021). A site's number counts its element's sites in the structure's order.", "Our tests had no ²H, and no ¹⁴N in a molecule. Where water or a CH₃, NH₃ or NH₄ group turns, a measured coupling is an average, and can be far smaller.", "The remaining notes are on the crystal's structure and ground state.", "In a crystal of molecules, the gap in r²SCAN+rVV10 was typically 35 to 45% narrower than by G₀W₀ in our tests."], "caution": "Some of these results are doubtful; see the notes after them.", "values": {"sites": {"C1": {"Vzz_1e21_V_per_m2": 2.32, "asymmetry": 0.24}, "C2": {"Vzz_1e21_V_per_m2": 2.06, "asymmetry": 0.82}, "C3": {"Vzz_1e21_V_per_m2": 3.86, "asymmetry": 0.24}, "C4": {"Vzz_1e21_V_per_m2": -1.65, "asymmetry": 0.43}, "C5": {"Vzz_1e21_V_per_m2": -3.08, "asymmetry": 0.62}, "C6": {"Vzz_1e21_V_per_m2": -3.05, "asymmetry": 0.57}, "C7": {"Vzz_1e21_V_per_m2": -1.86, "asymmetry": 0.93}, "C8": {"Vzz_1e21_V_per_m2": 2.55, "asymmetry": 0.34}, "C9": {"Vzz_1e21_V_per_m2": 1.22, "asymmetry": 0.55}, "C10": {"Vzz_1e21_V_per_m2": -4.0, "asymmetry": 0.01}, "C11": {"Vzz_1e21_V_per_m2": 3.41, "asymmetry": 0.09}, "C12": {"Vzz_1e21_V_per_m2": 2.98, "asymmetry": 0.25}, "C13": {"Vzz_1e21_V_per_m2": -0.97, "asymmetry": 0.7}, "C14": {"Vzz_1e21_V_per_m2": 3.25, "asymmetry": 0.29}, "C15": {"Vzz_1e21_V_per_m2": -3.18, "asymmetry": 0.5}, "C16": {"Vzz_1e21_V_per_m2": -3.48, "asymmetry": 0.05}, "C17": {"Vzz_1e21_V_per_m2": 3.28, "asymmetry": 0.25}, "C18": {"Vzz_1e21_V_per_m2": 3.24, "asymmetry": 0.12}, "H1": {"Vzz_1e21_V_per_m2": 2.52, "asymmetry": 0.08, "isotope": "2H", "quadrupole_coupling_size_MHz": 0.174, "highest_NQR_line_MHz": 0.134}, "H2": {"Vzz_1e21_V_per_m2": 2.86, "asymmetry": 0.08, "isotope": "2H", "quadrupole_coupling_size_MHz": 0.198, "highest_NQR_line_MHz": 0.152}, "H3": {"Vzz_1e21_V_per_m2": 2.8, "asymmetry": 0.07, "isotope": "2H", "quadrupole_coupling_size_MHz": 0.194, "highest_NQR_line_MHz": 0.148}, "H4": {"Vzz_1e21_V_per_m2": 2.98, "asymmetry": 0.08, "isotope": "2H", "quadrupole_coupling_size_MHz": 0.206, "highest_NQR_line_MHz": 0.159}, "H5": {"Vzz_1e21_V_per_m2": 2.78, "asymmetry": 0.04, "isotope": "2H", "quadrupole_coupling_size_MHz": 0.192, "highest_NQR_line_MHz": 0.146}, "H6": {"Vzz_1e21_V_per_m2": 2.85, "asymmetry": 0.08, "isotope": "2H", "quadrupole_coupling_size_MHz": 0.197, "highest_NQR_line_MHz": 0.152}, "H7": {"Vzz_1e21_V_per_m2": 2.91, "asymmetry": 0.04, "isotope": "2H", "quadrupole_coupling_size_MHz": 0.201, "highest_NQR_line_MHz": 0.153}, "H8": {"Vzz_1e21_V_per_m2": 2.83, "asymmetry": 0.04, "isotope": "2H", "quadrupole_coupling_size_MHz": 0.196, "highest_NQR_line_MHz": 0.149}, "O1": {"Vzz_1e21_V_per_m2": -22.2, "asymmetry": 0.65, "isotope": "17O", "quadrupole_coupling_size_MHz": 13.7, "highest_NQR_line_MHz": 3.85}, "O2": {"Vzz_1e21_V_per_m2": -22.4, "asymmetry": 0.63, "isotope": "17O", "quadrupole_coupling_size_MHz": 13.9, "highest_NQR_line_MHz": 3.91}, "N1": {"Vzz_1e21_V_per_m2": -9.35, "asymmetry": 0.1, "isotope": "14N", "quadrupole_coupling_size_MHz": 4.62, "highest_NQR_line_MHz": 3.59}, "N2": {"Vzz_1e21_V_per_m2": -7.24, "asymmetry": 0.34, "isotope": "14N", "quadrupole_coupling_size_MHz": 3.58, "highest_NQR_line_MHz": 2.98}, "N3": {"Vzz_1e21_V_per_m2": -2.37, "asymmetry": 0.1, "isotope": "14N", "quadrupole_coupling_size_MHz": 1.17, "highest_NQR_line_MHz": 0.907}, "N4": {"Vzz_1e21_V_per_m2": -8.06, "asymmetry": 0.21, "isotope": "14N", "quadrupole_coupling_size_MHz": 3.98, "highest_NQR_line_MHz": 3.2}, "N5": {"Vzz_1e21_V_per_m2": -8.78, "asymmetry": 0.78, "isotope": "14N", "quadrupole_coupling_size_MHz": 4.34, "highest_NQR_line_MHz": 4.09}, "Cl1": {"Vzz_1e21_V_per_m2": 37.0, "asymmetry": 0.13, "Vzz_axis": "towards a neighbouring C", "isotope": "35Cl", "quadrupole_coupling_size_MHz": 73.2, "highest_NQR_line_MHz": 36.7}, "Cl2": {"Vzz_1e21_V_per_m2": 36.8, "asymmetry": 0.15, "Vzz_axis": "towards a neighbouring C", "isotope": "35Cl", "quadrupole_coupling_size_MHz": 72.7, "highest_NQR_line_MHz": 36.5}, "F1": {"Vzz_1e21_V_per_m2": 27.3, "asymmetry": 0.05}, "F2": {"Vzz_1e21_V_per_m2": 27.3, "asymmetry": 0.04}, "F3": {"Vzz_1e21_V_per_m2": 27.5, "asymmetry": 0.03}}}, "structure": {"cell": {"a": 6.883, "b": 10.148, "c": 13.574, "alpha": 72.52, "beta": 81.55, "gamma": 80.13}, "sites": [["C", "2i", 0.0043, 0.2997, 0.4425], ["C", "2i", 0.0355, 0.1365, 0.341], ["C", "2i", 0.0949, 0.7944, 0.9633], ["C", "2i", 0.0955, 0.0921, 0.1665], ["C", "2i", 0.1103, 0.2382, 0.3693], ["C", "2i", 0.1459, 0.9051, 0.6094], ["C", "2i", 0.1776, 0.7413, 0.5115], ["C", "2i", 0.2539, 0.844, 0.5359], ["C", "2i", 0.2544, 0.0215, 0.1191], ["C", "2i", 0.2858, 0.6742, 0.431], ["C", "2i", 0.2657, 0.6756, 0.1172], ["C", "2i", 0.2761, 0.7244, 0.0086], ["C", "2i", 0.3897, 0.9698, 0.1939], ["C", "2i", 0.3752, 0.3652, 1.0042], ["C", "2i", 0.393, 0.4167, 0.8964], ["C", "2i", 0.4206, 0.1067, 0.8184], ["C", "2i", 0.4314, 0.6037, 0.1651], ["C", "2i", 0.4571, 0.7052, 0.9485], ["H", "2i", 0.0325, 0.1906, 0.9806], ["H", "2i", 0.0648, 0.3785, 0.4629], ["H", "2i", 0.1262, 0.6938, 0.1629], ["H", "2i", 0.27, 0.0097, 0.042], ["H", "2i", 0.2347, 0.3841, 0.0488], ["H", "2i", 0.3929, 0.8785, 0.4975], ["H", "2i", 0.4279, 0.5642, 0.2484], ["H", "2i", 0.4631, 0.7454, 0.8648], ["O", "2i", 0.0573, 0.491, 0.8934], ["O", "2i", 0.2511, 0.5672, 0.7538], ["N", "2i", 0.0817, 0.8352, 0.8648], ["N", "2i", 0.1439, 0.0757, 0.2649], ["N", "2i", 0.2214, 0.4971, 0.8441], ["N", "2i", 0.2663, 0.1674, 0.8337], ["N", "2i", 0.323, 0.003, 0.2826], ["Cl", "2i", 0.2346, 0.0369, 0.6367], ["Cl", "2i", 0.3356, 0.2907, 0.3138], ["F", "2i", 0.189, 0.7133, 0.3447], ["F", "2i", 0.2979, 0.5337, 0.4653], ["F", "2i", 0.4707, 0.705, 0.4017]], "relaxed_in": "r²SCAN+rVV10", "starting_structure": "a measured one from the Crystallography Open Database"}, "ground_state": {"method": "r²SCAN+rVV10", "program": "dft", "energy_above_hull_meV_per_atom": 402, "magnetic_order": "none"}, "notes_on_the_results": {"notes": ["By Löwdin's projections, Cl1's p orbital along the axis of Vzz holds 1.24 electrons, and the two across it 1.93 each on average; Cl2's p orbital along the axis of Vzz holds 1.24 electrons, and the two across it 1.93 each on average. These counts move charge from anions to cations, so they compare only between sites with like neighbours, and to about 0.03 electron. In our tests such counts followed large changes of a gradient, but not always those of about 10%.", "Where the asymmetry is near 1, Vzz's sign and axis say little.", "The remaining notes are on the crystal's structure and ground state.", "Its volume ends 8% smaller and its cell's b ends 8% shorter than in the measured structure from which it began. The calculation leaves out thermal and zero-point expansion."]}, "run_times": {"this_property": ["r²SCAN+rVV10 single point with electric field gradients (76 atoms, 60 k-points): 75 s on 16 vCPUs (Intel Xeon).", "r²SCAN+rVV10 single point (76 atoms, 60 k-points): 1.9 min on 16 vCPUs (Intel Xeon).", "Together these used 50 vCPU-minutes."]}}